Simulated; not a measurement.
{"formula": "Lu2RuRh", "space_group": "Fm-3m", "property": "Mössbauer parameters", "of": {"nucleus": "99Ru"}, "method": {"name": "r²SCAN", "program": "dft", "known_error": "In our tests its isomer shifts missed 11 measured ones by 0.06 mm/s on average, of a range of 1.9."}, "notes": ["The parameters are for atoms at rest. Velocities are for the γ ray of 89.4 keV.", "The isomer shift is against Ru metal, from the density at the nucleus by a straight line that is fitted to the measured shifts of 11 sites. Four of those are complex ions, which we calculated in salts of our own choice."], "values": {"sites": {"Ru": {"isomer_shift_mm_per_s": -0.26, "quadrupole_coupling_mm_per_s": 0}}}, "structure": {"cell": {"a": 6.639}, "sites": [["Lu", "8c", 0.25, 0.25, 0.25], ["Ru", "4a", 0, 0, 0], ["Rh", "4b", 0.5, 0.5, 0.5]], "relaxed_in": "r²SCAN", "starting_structure": "a calculated one from the Materials Project"}, "ground_state": {"method": "r²SCAN", "program": "dft", "energy_above_hull_meV_per_atom": 0, "magnetic_order": "none"}, "notes_on_the_results": {"notes": ["By Löwdin's projections, Ru's d orbitals hold 7.58 electrons. These counts move charge from anions to cations, so they compare only between sites with like neighbours, and to about 0.03 electron."]}, "run_times": {"this_property": ["r²SCAN single point with electric field gradients, 2 runs (4 atoms): 25 s (5,488 k-points) and 41 s (24×24×24 k-mesh) on 4 vCPUs (Intel Xeon).", "r²SCAN single point (4 atoms, 14×14×14 k-mesh): 21 s on 4 vCPUs (Intel Xeon).", "Together these used 5.8 vCPU-minutes."]}}